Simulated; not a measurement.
{"formula": "LaBiO4", "space_group": "C2/c", "property": "point defect", "of": {"defect": "O vacancy", "site": ["O", "8f", 0.159, 0.2882, 0.6624]}, "method": {"name": "DD-RSH-CAM supercell at one k-point, with the atoms held where r²SCAN left them after a search in PBEsol, and corrected for its size", "program": "VASP 6.6.1, with our DFT code for the band gap and the permittivities, and pydefect 0.10.1 for the correction", "known_error": "Seven anion vacancies' levels were 0.2 eV from measured ones on average."}, "notes": ["The remaining notes are on the crystal's structure and ground state.", "The gap in r²SCAN is typically 20 to 30% too narrow, by our tests."], "caution": "Some of these results are doubtful; see the notes after them.", "values": {"host_band_gap_eV": 3.43, "stable_charges": [2, 1, 0], "further_charges_may_be_stable": true, "transition_levels": [{"charges": "+2/+1", "above_valence_band_eV": 2.0, "below_conduction_band_eV": 1.44}, {"charges": "+1/0", "above_valence_band_eV": 2.13, "below_conduction_band_eV": 1.31}]}, "structure": {"cell": {"a": 7.433, "b": 11.575, "c": 5.333, "beta": 128.98}, "sites": [["La", "4e", 0, 0.139, 0.25], ["Bi", "4e", 0, 0.5952, 0.25], ["O", "8f", 0.159, 0.2882, 0.6624], ["O", "8f", 0.2306, 0.4706, 0.2215]], "relaxed_in": "r²SCAN", "starting_structure": "a calculated one from the Open Quantum Materials Database"}, "ground_state": {"method": "r²SCAN", "program": "our DFT code", "energy_above_hull_meV_per_atom": 18, "magnetic_order": "none"}, "notes_on_the_results": {"notes": ["Charges from +2 to 0 were calculated, in a supercell of 60 atoms whose images lie 10.5 Å apart. There, at one mean-value k-point, away from Γ, VASP relaxed seven defect structures with PBEsol, and then, with r²SCAN, the best at each charge that the defect held. A relaxation stops, often at its first step in the second functional, once it is predicted to gain under 4 meV more in the first or 8 meV in the second, and that gain is counted. One that runs out of steps may have up to 50 meV left. The size correction (after Kumagai and Oba) uses a static permittivity of 14 to 22 by axis. Of two sites it is on the one that is lowest at a charge of +2, by 0.09 eV in PBEsol. Its other charges were started only there, and on another site its levels may differ.", "VASP then ran DD-RSH-CAM on three of the defect's structures and on the perfect cell, with the atoms held. Those are the states that were stable in r²SCAN or might become so, and the hybrid hasn't tested any other charge. The valence-band top is the perfect cell's highest level, moved by r²SCAN's step from its k-point to the true top, and the gap of 3.4 eV is DD-RSH-CAM's by our DFT code. These values leave out spin–orbit coupling, which widens the ground state's gap by 0.03 eV. DD-RSH-CAM's share of exact exchange falls from 100% at short range to 20% at long range, which is the inverse of the crystal's electronic permittivity, and is half way between at 0.4 Å.", "As the Fermi level rises through the gap, the defect's charge goes from +2 to +1, then 0. (+2/+1) lies 2.00 eV above the valence-band top and 1.44 eV below the conduction-band bottom. (+1/0) lies 2.13 eV above the valence-band top and 1.31 eV below the conduction-band bottom. No negative state was found to be stable in the gap.", "Counting from the valence-band top, the study from r²SCAN's energies, in HSE06's gap of 2.5 eV, has (+2/+1) at 1.28 eV; (+1/0) at 1.38 eV. That puts (+2/+1) 1.17 eV and (+1/0) 1.07 eV below HSE06's conduction-band bottom.", "At a charge of +2, its nearest Bi (at first 2.03 Å away) moves about 0.3 Å outwards, and its 2 nearest La (at first 2.43 Å away) move about 0.15 Å outwards. At a charge of +1, with one unpaired electron and 56% of the atoms' spin on two O, its nearest Bi (at first 2.03 Å away) moves about 0.1 Å outwards, and its 2 nearest La (at first 2.43 Å away) move about 0.15 Å outwards. At a charge of 0, its nearest Bi (at first 2.03 Å away) moves about 0.05 Å inwards, and its 2 nearest La (at first 2.43 Å away) move about 0.15 Å outwards.", "At a charge of 0, DD-RSH-CAM leaves a force of 1.0 eV/Å, net of any in the perfect cell, on an atom, so that state might gain up to some tenths of an eV by relaxing.", "No run was made at a negative charge, since the search stops where PBEsol shows no level of the defect's own for more electrons, so such a state isn't ruled out.", "The charge +1 is stable by only 0.06 eV, which is within this method's error, so it may not be stable at all. In our tests on nine oxides of Zn, Cd or main-group metals, DD-RSH-CAM's gap was always wider than the measured one, by 0.7 eV on average. So this gap may be too wide, and levels may lie nearer one edge or both than is given.", "The remaining notes are on the crystal's structure and ground state.", "The crystal lies 18 meV per atom above another structure of this formula, one from our own calculations in space group P2_1/c."]}, "run_times": {"this_property": ["Our DFT code, r²SCAN DFPT permittivity and Born charges with their ground state (12 atoms, 90 k-points, further k-points of its own for the field's response): 47 s on 16 vCPUs (AMD EPYC).", "Our DFT code, RPA@r²SCAN dielectric matrix at one q-point with its ground state (12 atoms, 4 k-points, 744 empty bands, 150 eV screening cutoff): 17 s on 16 vCPUs (AMD EPYC).", "Our DFT code, DD-RSH-CAM single point (12 atoms, 90 k-points): 78 s on 16 vCPUs (AMD EPYC).", "Our DFT code, DD-RSH-CAM's screened stand-in single point with band energies (12 atoms, 90 k-points, bands at 1 k-point): 2.0 min on 16 vCPUs (AMD EPYC).", "Our DFT code, r²SCAN single point (12 atoms, 48 k-points): 10 s on 4 vCPUs (AMD EPYC).", "Our DFT code, HSE06 single point with band energies (12 atoms, 90 k-points, bands at 1 k-point): 98 s on 16 vCPUs (AMD EPYC).", "Our DFT code, r²SCAN single point with band energies (12 atoms, 128 k-points, bands at 4 k-points): 13 s on 4 vCPUs (AMD EPYC).", "Our DFT code, r²SCAN DFPT Γ-point phonons, permittivity and Born charges with their ground state (12 atoms, 90 k-points, further k-points of its own for the field's response): 91 s on 16 vCPUs (AMD EPYC).", "pydefect, finite-size charge corrections, 9 runs: 2 to 3 s each on 4 vCPUs, summing to 19 s.", "Its runs, timed or not, include those on the perfect crystal, and the semilocal search for the defect's structures."]}}